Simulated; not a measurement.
{"formula": "Rb12Au6O", "space_group": "R-3", "property": "Bader charges", "method": {"name": "r²SCAN, with Bader's analysis of the density", "program": "our DFT code", "known_error": "In our tests on over 100 crystals, our DFT code's and VASP's mean charges of an element differed by 0.01 e in the median, and by about 0.3 e at most, in perchlorates, where our DFT code's match a calculation with all the electrons."}, "notes": ["A Bader charge is not an oxidation state: in a salt it's usually smaller, and in an alloy it also counts how the atoms share the space.", "Our own script averages the atoms' charges, and gives any maximum of the density on a bond between two like atoms of a non-metal or metalloid to those atoms.", "Electrons between the atoms, as in an electride, count as an atom's unless the density has a maximum there.", "The values leave out spin–orbit coupling."], "structure": {"cell": {"a": 14.704, "c": 13.698}, "sites": [["Rb", "18f", 0.0344, 0.2162, 0.3967], ["Rb", "18f", 0.0555, 0.1793, 0.8897], ["Au", "18f", 0.0502, 0.4399, 0.3122], ["O", "3a", 0, 0, 0]], "relaxed_in": "r²SCAN", "starting_structure": "a calculated one from the Alexandria database"}, "values": {"mean_charges_e": {"Rb": 0.68, "Au": -1.09, "O": -1.49}, "mean_basin_volumes_Å3": {"Rb": 37.4, "Au": 62.3, "O": 23.1}, "electrons_outside_the_atoms_per_formula_unit": 0.14}, "ground_state": {"method": "r²SCAN", "program": "our DFT code", "energy_above_hull_meV_per_atom": 56, "magnetic_order": "none"}, "notes_on_the_results": {"notes": ["The density has maxima away from the nuclei, whose 0.14 electrons per formula unit belong to no atom."]}, "run_times": {"this_property": ["Our DFT code, r²SCAN single point with Bader charges (19 atoms, 5×5×5 k-mesh): 21 s on 16 vCPUs (Intel Xeon)."]}}